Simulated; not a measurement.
{"formula": "Sr2CaUP4", "space_group": "P2/m", "property": "spin–orbit splittings at the band edges", "method": {"name": "r²SCAN with spin–orbit coupling", "program": "dft", "known_error": "In our tests on 11 semiconductors with no atom heavier than tellurium, r²SCAN's split-off energies were typically 5% under the measured ones (in Carrier and Wei, arXiv:cond-mat/0403409), while its gaps are usually too narrow, and its spin splittings have had only one test against measurement (Sakano et al., arXiv:1205.3005)."}, "notes": ["The bands, and so the gap, were made self-consistent with spin–orbit coupling, with no atom moved."], "caution": "The crystal's structure or ground state is in some doubt; see the notes after the results.", "structure": {"cell": {"a": 7.104, "b": 4.195, "c": 7.248, "beta": 109.11}, "sites": [["Sr", "1a", 0, 0, 0], ["Sr", "1e", 0.5, 0.5, 0], ["Ca", "1f", 0, 0.5, 0.5], ["U", "1g", 0.5, 0, 0.5], ["P", "2m", 0.2681, 0, 0.7159], ["P", "2n", 0.2823, 0.5, 0.2904]], "relaxed_in": "r²SCAN+rVV10", "starting_structure": "a calculated one from the Alexandria database"}, "values": {"r²SCAN_gap_without_the_coupling_eV": 0.08, "r²SCAN_gap_with_the_coupling_eV": 0.0}, "ground_state": {"method": "r²SCAN+rVV10", "program": "dft", "energy_above_hull_meV_per_atom": 86, "magnetic_order": "none"}, "notes_on_the_results": {"notes": ["With the coupling any gap is under 0.05 eV in this functional, so there are no band edges to tell of.", "HSE06 with the coupling keeps a gap, of 0.34 eV.", "The remaining notes are on the crystal's structure and ground state.", "In r²SCAN+rVV10, a gap as narrow as this crystal's is often half the real one, or less.", "Spin–orbit coupling takes the ground state's density of states at the Fermi level from 0.00 to 0.39 per eV per atom."]}, "run_times": {"this_property": ["r²SCAN single point, 2 runs (8 atoms): 9 s (48 k-points) and 16 s (200 k-points) on 4 vCPUs (Intel Xeon).", "r²SCAN single point with band energies (8 atoms, 120 k-points, bands at 194 k-points): 8 s on 16 vCPUs (Intel Xeon).", "r²SCAN single point with band energies (8 atoms, 120 k-points, bands at 26 k-points): 17 s on 4 vCPUs (Intel Xeon).", "r²SCAN+SOC single point with band energies (8 atoms, 80 k-points, with a search for the band edges over many further k-points): 16 s on 16 vCPUs (Intel Xeon).", "Together these used 9.2 vCPU-minutes."]}}